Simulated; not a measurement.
{"material": "amorphous InGaZnO₄", "defect": "Fe in place of In", "method": "These results are calculated by density functional theory, in the hybrid HSE06 unless a key names another functional. The film is modelled by 6 periodic cells, with no surface, which were chosen from 8 for a low energy and a wide gap. First the learned potential PET-MAD-S 1.6 quenched them from the melt at about 60 K/ps, with springs to keep hot anions from pairing. r²SCAN then aged each by keeping whichever of over 100 local disturbances lowered it, and r²SCAN+rVV10 relaxed it to zero stress. Plain r²SCAN then relaxed its atoms once more. Each site is a random In atom of a cell. The film only relaxes about the defect, and isn't melted or annealed with it, so an impurity that was there during growth may be bonded otherwise. Our plane-wave PAW DFT code relaxed each charge at fixed volume and spin, first in r²SCAN (500 eV) from distorted starts and from the neighbouring charges' structures, and then in HSE06 (450 eV) from the best of those, at the k-point (¼, ¼, ¼), with Γ too for the band edges. Spin–orbit coupling and zero-point motion are left out. Charged cells have Kumagai and Oba's correction, and vertical levels that of Gake et al., both in our own code, with the film's dielectric constants from perturbation theory in r²SCAN, at Γ in one to three of its cells.", "known_error": "In our tests, mostly on vacancies, H and main-group guests in oxides and nitrides, a site's thermodynamic level in HSE06 moved by 0.05 eV in VASP at the same structures (root mean square), by 0.2 in a cell four times as large, and by 0.2 with 60% more starts, which moved a mean of six sites by 0.1. Most hardly moved, and a few by 1 eV or more. Those starts moved HSE06's vertical levels by 0.4 eV, and formation energies in both HSE06 and r²SCAN by 0.2, apart from two sites in Si₃N₄. Where we compared them, HSE06's gaps of such cells lay from about 1.5 eV under measured ones (SiO₂ and AlN) to about 1 over (Nb₂O₅), so whether a level near an edge is in a real film's gap isn't settled.", "check_against_measurements": "In HSE06, eleven vertical levels in amorphous oxides were 0.9 eV from measured absorption, photoemission and detrapping energies (root mean square), which misses our bar of 0.6, though an absorption also has the attraction that these leave out. The error in a change was 1.2 eV, against 2.1 for predicting none. HSE06's thermodynamic levels in two silicate glasses failed against redox potentials in melts: under 80% of pairs were in order, and changes were worse than predicting none. A melt compensates each charge and these cells don't, and the errors follow the defect's charge, by about 1 eV for each unit.", "definitions": "A level is the Fermi level at which two relaxed charges are equal in energy, whatever barrier lies between them. A vertical level keeps the atoms of its first charge, and has no attraction between electron and hole. Each method's edges are its own highest filled and lowest empty levels of the same cell with nothing added. They can be tail states, and they and the film's own traps can lie on the miscoordinated atoms that a fast quench leaves. U is the level at which a charge gains an electron less that at which it loses one. It is given only at sites where every carrier is on or beside the defect, and the spin on the Fe changes in both steps with no bond between anions made or broken, so its mean needn't be the difference of the mean levels. A carrier counts as spread if under about half of it lies in a sphere of 15 atoms' volume. So small a cell can't hold a shallow, hydrogen-like state. A state with no unpaired electron is spin-restricted. Each method has its own state of each charge, which is the lowest that it found, except that one with a spread carrier has to be 0.7 eV lower to count, and one with a carrier trapped elsewhere 0.5 eV. Charges that weren't tried can be lower, as the film itself can trap further carriers. A bond is any contact within 0.45 Å of the covalent radii's sum that no third atom bridges at over 80°. Formation energies have the Fermi level at the method's own valence edge, and exchange atoms with bcc Fe and tetragonal In. They leave out what the glass itself gained, where undoing the defect shows a gain. If the Fe held all the change, its formal valence would be the charge plus 3. An atom's spin or share is that in its Voronoi cell.", "charges_tried": ["+1", "0", "−1", "−2"], "site": "2 of 6", "place_angstrom": [1.54, -0.77, 1.87], "bonds_of_the_In_that_was_there_in_r2scan": "O at 2.09, O at 2.15, O at 2.16, O at 2.18, O at 2.24 Å", "the_host_cells_atoms_by_number_of_bonds_in_r2scan": {"Ga": {"4": 6, "5": 8, "6": 1}, "In": {"5": 10, "6": 5}, "O": {"3": 24, "4": 36}, "Zn": {"4": 9, "5": 6}}, "structure_before_relaxing_made_from_the_r2scan_host": {"lattice_angstrom": [[10.762, 0.066, 0.097], [0.063, 10.805, 0.177], [0.095, 0.18, 10.939]], "positions_angstrom": {"Ga1": [2.59, 1.94, 9.95], "Ga2": [9.46, 5.18, 1.3], "Ga3": [8.39, 5.13, 3.94], "Ga4": [1.26, 4.55, 8.1], "Ga5": [6.29, 9.72, 11.12], "Ga6": [4.01, 0.73, 1.12], "Ga7": [6.74, 2.55, 2.58], "Ga8": [10.68, 6.8, 5.81], "Ga9": [8.2, 8.57, 4.91], "Ga10": [0.87, 7.82, 10.65], "Ga11": [3.27, 10.95, 4.59], "Ga12": [10.82, 9.31, 8.26], "Ga13": [5.03, 8.96, 6.16], "Ga14": [10.84, 10.17, 5.41], "Ga15": [7.65, 3.0, 7.92], "In16": [9.28, 6.02, 9.02], "In17": [0.11, 2.49, 3.29], "In18": [4.53, 4.32, 8.61], "In19": [1.58, 4.73, 0.12], "In20": [3.79, 6.86, 1.08], "In21": [5.02, 1.25, 7.4], "In22": [2.47, 7.81, 7.76], "In23": [6.45, 4.66, 0.59], "In24": [7.12, 6.26, 6.6], "In25": [5.58, 7.35, 9.18], "In26": [9.94, 1.98, 0.24], "In27": [10.5, 1.49, 8.12], "In28": [7.66, 9.73, 8.04], "In29": [9.11, 10.71, 2.88], "O30": [0.79, 1.58, 9.8], "O31": [6.65, 2.2, 6.33], "O32": [8.01, 4.81, 7.81], "O33": [10.56, 5.55, 7.14], "O34": [3.7, 5.92, 4.23], "O35": [1.93, 3.27, 3.97], "O36": [2.5, 5.78, 7.56], "O37": [8.74, 2.41, 9.47], "O38": [5.19, 3.3, 3.35], "O39": [0.21, 6.23, 1.0], "O40": [3.24, 0.99, 2.78], "O41": [0.17, 4.73, 9.59], "O42": [0.91, 6.65, 4.17], "O43": [9.47, 10.35, 9.03], "O44": [1.7, 10.01, 4.28], "O45": [2.45, 6.85, 10.43], "O46": [6.78, 5.02, 4.88], "O47": [5.78, 6.3, 1.88], "O48": [5.98, 2.78, 8.81], "O49": [10.55, 3.63, 1.44], "O50": [3.52, 1.16, 5.84], "O51": [9.92, 0.97, 4.46], "O52": [4.34, 8.73, 8.19], "O53": [4.11, 3.74, 6.53], "O54": [4.89, 8.53, 10.82], "O55": [5.25, 6.01, 7.52], "O56": [10.02, 9.07, 4.0], "O57": [6.51, 7.97, 5.59], "O58": [0.98, 3.03, 7.03], "O59": [4.65, 9.75, 4.46], "O60": [8.87, 6.41, 2.65], "O61": [7.66, 8.47, 0.38], "O62": [3.41, 2.37, 0.53], "O63": [7.3, 1.08, 3.52], "O64": [8.87, 6.82, 5.34], "O65": [8.54, 0.46, 0.73], "O66": [9.07, 2.29, 6.86], "O67": [7.85, 4.05, 2.41], "O68": [2.81, 10.54, 0.41], "O69": [7.53, 7.61, 8.38], "O70": [5.66, 10.69, 1.51], "O71": [9.84, 4.11, 4.41], "O72": [6.04, 10.35, 6.89], "O73": [6.3, 2.59, 0.79], "O74": [10.92, 0.94, 1.97], "O75": [0.5, 8.24, 6.59], "O76": [1.64, 9.1, 9.21], "O77": [10.29, 7.79, 9.43], "O78": [2.63, 3.78, 9.35], "O79": [3.59, 0.92, 8.82], "O80": [8.37, 5.52, 10.86], "O81": [0.57, 10.71, 7.01], "O82": [2.87, 4.91, 1.76], "O83": [3.44, 7.96, 5.93], "O84": [5.09, 5.59, 10.27], "O85": [6.61, 10.75, 9.64], "O86": [8.71, 9.92, 6.14], "O87": [10.83, 8.96, 1.07], "O88": [7.55, 9.1, 3.23], "O89": [2.63, 8.15, 2.28], "Zn90": [9.31, 9.74, 10.92], "Zn91": [3.38, 3.04, 2.48], "Zn92": [2.5, 2.79, 5.85], "Zn93": [7.36, 7.53, 2.01], "Zn94": [2.01, 5.19, 3.55], "Zn95": [7.1, 1.61, 10.35], "Zn96": [2.75, 7.88, 4.16], "Zn97": [6.07, 10.35, 3.41], "Zn98": [5.56, 3.35, 5.28], "Zn99": [5.35, 5.39, 3.52], "Zn100": [10.04, 3.86, 6.28], "Zn101": [10.63, 7.55, 2.73], "Zn102": [8.13, 1.13, 5.47], "Zn103": [3.49, 9.87, 9.66], "Zn104": [3.84, 5.79, 6.11], "Fe105": [1.54, -0.77, 1.87]}}, "gap_in_hse06_ev": 2.61, "gap_in_r2scan_ev": 1.39, "levels": [{"charges": "+1/0", "above_valence_edge_in_hse06_ev": 0.58, "below_conduction_edge_in_hse06_ev": 2.03, "above_valence_edge_in_r2scan_ev": 0.33}, {"charges": "0/−1", "above_valence_edge_in_hse06_ev": 3.02, "below_conduction_edge_in_hse06_ev": -0.41, "notes_on_hse06": ["Here it lies above the conduction edge, so charge −1 is at best metastable."]}, {"charges": "−1/−2", "above_valence_edge_in_hse06_ev": null, "below_conduction_edge_in_hse06_ev": null, "notes_on_hse06": ["Here there is no value, as a carrier is spread over the cell at charge −2."]}], "vertical_levels": [{"from_charge": "+1", "to_charge": "0", "above_valence_edge_in_hse06_ev": 2.05, "below_conduction_edge_in_hse06_ev": 0.57}, {"from_charge": "−1", "to_charge": "0", "above_valence_edge_in_hse06_ev": 1.99, "below_conduction_edge_in_hse06_ev": 0.62}], "u_by_charge_in_hse06_ev": {"0": 2.44}, "states_in_hse06": [{"charge": "+1", "unpaired_electrons": 4, "carriers": "on or beside the defect", "lowest_of_the_charges_tried_at_fermi_levels": "below 0.58 eV", "formation_energy_in_r2scan_ev": 0.37, "correction_included_in_hse06_ev": 0.06, "bonds_of_the_added_Fe": "O at 1.75, O at 1.81, O at 1.87, O at 2.00, O at 2.13 Å", "atoms_with_most_spin": [{"atom": "Fe105", "spin": 3.5}, {"atom": "O74", "spin": 0.14, "from_the_added_atom_angstrom": 1.7, "bonds": "Fe at 1.75, In at 2.35, In at 2.40 Å"}, {"atom": "O68", "spin": 0.13, "from_the_added_atom_angstrom": 1.8, "bonds": "Fe at 1.81, Ga at 1.84, Zn at 2.04 Å"}, {"atom": "O87", "spin": 0.11, "from_the_added_atom_angstrom": 2.0, "bonds": "Ga at 1.92, Fe at 2.00, Zn at 2.12, Zn at 2.17 Å"}], "other_minima": [{"uncorrected_energy_over_this_in_hse06_ev": -0.24, "unpaired_electrons": 6, "carriers": "some trapped elsewhere in the film"}], "unpaired_electrons_tried_in_either_method": [0, 2, 4, 6], "starts": {"HSE06": 2, "r²SCAN": 17}, "largest_force_ev_per_angstrom": 0.029, "relaxed_positions_of_atoms_that_moved_over_0.15_angstrom": {"Ga6": [3.84, 0.7, 1.2], "Ga13": [5.09, 8.93, 5.93], "Ga14": [10.94, 10.22, 5.3], "In21": [4.96, 1.1, 7.49], "In26": [9.86, 2.18, -0.01], "O37": [8.6, 2.36, 9.37], "O38": [5.29, 3.45, 3.35], "O40": [3.66, 1.2, 2.94], "O41": [0.17, 4.57, 9.61], "O44": [1.8, 9.99, 4.15], "O52": [4.17, 8.74, 8.41], "O57": [6.54, 7.91, 5.46], "O59": [4.71, 9.75, 4.3], "O62": [3.11, 2.27, 0.59], "O65": [8.78, 0.58, 0.78], "O68": [2.69, 10.27, 0.74], "O70": [5.6, 10.82, 1.37], "O72": [5.92, 10.21, 6.94], "O74": [11.29, 0.54, 2.05], "O79": [3.6, 0.85, 9.04], "O89": [2.41, 8.17, 2.29], "Zn95": [6.89, 1.73, 10.28], "Zn97": [6.11, 10.47, 3.25], "Zn103": [3.32, 9.81, 9.82], "Fe105": [1.46, -1.0, 1.87]}}, {"charge": "0", "unpaired_electrons": 5, "carriers": "on or beside the defect", "lowest_of_the_charges_tried_at_fermi_levels": "above 0.58 eV", "formation_energy_in_r2scan_ev": 0.71, "bonds_of_the_added_Fe": "O at 1.85, O at 1.98, O at 2.01, O at 2.05, O at 2.19 Å", "atoms_with_most_spin": [{"atom": "Fe105", "spin": 4.26}, {"atom": "O68", "spin": 0.2, "from_the_added_atom_angstrom": 1.9, "bonds": "Ga at 1.83, Fe at 1.85, Zn at 2.01 Å"}, {"atom": "O87", "spin": 0.14, "from_the_added_atom_angstrom": 2.0, "bonds": "Ga at 1.93, Fe at 1.98, Zn at 2.06, Zn at 2.23 Å"}, {"atom": "O89", "spin": 0.12, "from_the_added_atom_angstrom": 2.0, "bonds": "Zn at 1.91, Fe at 2.01, In at 2.12 Å"}], "unpaired_electrons_tried_in_either_method": [1, 3, 5], "starts": {"HSE06": 1, "r²SCAN": 11}, "largest_force_ev_per_angstrom": 0.015, "relaxed_positions_of_atoms_that_moved_over_0.15_angstrom": {"Ga1": [2.56, 2.08, 9.84], "Ga6": [3.84, 0.71, 1.17], "Ga13": [5.09, 8.94, 5.89], "In21": [5.0, 1.1, 7.49], "O32": [7.86, 4.81, 7.93], "O36": [2.33, 5.87, 7.39], "O38": [5.27, 3.44, 3.38], "O40": [3.62, 1.2, 2.9], "O44": [1.73, 10.12, 4.14], "O52": [4.17, 8.74, 8.42], "O57": [6.52, 7.89, 5.44], "O59": [4.69, 9.77, 4.27], "O62": [3.16, 2.3, 0.55], "O68": [2.69, 10.32, 0.69], "O70": [5.6, 10.81, 1.36], "O72": [5.92, 10.2, 6.92], "O74": [11.0, 0.82, 1.96], "O79": [3.6, 0.88, 8.98], "O83": [3.45, 8.12, 5.92], "O89": [2.38, 8.11, 2.32], "Zn97": [6.1, 10.47, 3.23], "Zn103": [3.31, 9.84, 9.8], "Fe105": [1.38, -0.94, 1.81]}}, {"charge": "−1", "unpaired_electrons": 4, "carriers": "on or beside the defect", "correction_included_in_hse06_ev": 0.2, "bonds_of_the_added_Fe": "O at 1.95, O at 2.13, O at 2.17, O at 2.18, O at 2.19 Å", "atoms_with_most_spin": [{"atom": "Fe105", "spin": 3.69}], "unpaired_electrons_tried_in_either_method": [0, 2, 4], "starts": {"HSE06": 2, "r²SCAN": 12}, "largest_force_ev_per_angstrom": 0.017, "relaxed_positions_of_atoms_that_moved_over_0.15_angstrom": {"Ga1": [2.56, 2.06, 9.85], "Ga6": [3.84, 0.65, 1.15], "Ga13": [5.1, 8.94, 5.9], "O32": [7.87, 4.81, 7.92], "O36": [2.34, 5.86, 7.4], "O40": [3.59, 1.17, 2.88], "O52": [4.17, 8.73, 8.42], "O54": [4.94, 8.44, 10.95], "O57": [6.53, 7.89, 5.44], "O59": [4.71, 9.77, 4.28], "O62": [3.23, 2.28, 0.54], "O68": [2.74, 10.29, 0.59], "O70": [5.62, 10.79, 1.37], "O72": [5.91, 10.2, 6.93], "O89": [2.4, 7.98, 2.33], "Zn97": [6.12, 10.46, 3.24], "Zn101": [10.81, 7.57, 2.71], "Zn103": [3.3, 9.87, 9.76], "Fe105": [1.42, -0.88, 1.87]}}, {"charge": "−2", "unpaired_electrons": 5, "carriers": "some spread over the cell", "bonds_of_the_added_Fe": "O at 1.94, O at 2.13, O at 2.15, O at 2.16, O at 2.22 Å", "atoms_with_most_spin": [{"atom": "Fe105", "spin": 3.7}], "other_minima": [{"uncorrected_energy_over_this_in_hse06_ev": 0.0, "unpaired_electrons": 3}, {"uncorrected_energy_over_this_in_hse06_ev": 0.36, "unpaired_electrons": 5}], "unpaired_electrons_tried_in_either_method": [1, 3, 5], "starts": {"HSE06": 4, "r²SCAN": 13}, "largest_force_ev_per_angstrom": 0.036, "relaxed_positions_of_atoms_that_moved_over_0.15_angstrom": {"Ga1": [2.57, 2.06, 9.86], "Ga6": [3.85, 0.66, 1.15], "Ga13": [5.09, 8.94, 5.91], "O32": [7.87, 4.8, 7.91], "O36": [2.34, 5.86, 7.39], "O40": [3.57, 1.17, 2.88], "O52": [4.18, 8.73, 8.41], "O54": [4.92, 8.46, 10.94], "O57": [6.53, 7.9, 5.45], "O59": [4.7, 9.77, 4.29], "O62": [3.25, 2.28, 0.53], "O68": [2.75, 10.3, 0.6], "O70": [5.62, 10.78, 1.38], "O72": [5.92, 10.2, 6.93], "O89": [2.38, 7.99, 2.33], "Zn97": [6.12, 10.45, 3.25], "Zn101": [10.82, 7.58, 2.7], "Zn103": [3.32, 9.87, 9.76]}}]}